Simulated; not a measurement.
{"series": "W adatoms on Si(100), with different endings", "what_changes": "the surface's ending", "about": "These values are gathered from the members' own records, and the series may have further members that aren't given here. A pair of members is compared in the methods that have both. The methods disagree on it if two put it in opposite orders, each by more than any stated margin, and it's otherwise too close to tell if one is within that margin. Signs are counted likewise. A percentage is null where the mean size is within the margin. Agreement between methods doesn't show that they're right.", "quantities": [{"quantity": "adsorption energy, in eV", "methods_and_checks": ["Plane-wave PAW in the DFT code. Sites and paths were searched on a learned potential that was corrected to each member's first method, and were converged in every semilocal one, while any hybrid's values are single points. An adsorption energy is from the clean slab and the free atom, and is negative where the atom binds. Against 26 measured adsorption energies of metal atoms, nearly all on metals, r²SCAN+rVV10's median error is 26% (0.53 eV; always guessing the measured median gives 15%), and it binds too strongly in 21. That misses our mark of 10%."], "members": [{"member": "Si(100)-(2×1), with one Cl on each dimer atom", "note": "Its own record lists a doubt, and the adatom is only metastable on the surface. A rearranged structure has an adsorption energy of -5.11 eV in r²SCAN+rVV10.", "r²SCAN+rVV10": -3.805, "rev-vdW-DF2": -4.303, "PBEsol": -5.03, "HSE06+D3(BJ)": -3.707}, {"member": "Si(100)-(2×1), with one H on each dimer atom", "note": "Its own record lists a doubt, and the adatom is only metastable on the surface. A rearranged structure has an adsorption energy of -4.90 eV in r²SCAN+rVV10. Its lowest site has opened a bond of the surface's caps.", "r²SCAN+rVV10": -3.713, "rev-vdW-DF2": -4.34, "PBEsol": -5.016, "HSE06+D3(BJ)": -3.635}, {"member": "Si(100)-(2×1), with one OH and one H on each dimer, and every OH on the same side of the row", "note": "Its own record lists a doubt, and the adatom is only metastable on the surface. A rearranged structure has an adsorption energy of -5.09 eV in r²SCAN+rVV10. Its lowest site has opened a bond of the surface's caps.", "r²SCAN+rVV10": -4.477, "rev-vdW-DF2": -5.026, "PBEsol": -5.883, "HSE06+D3(BJ)": -4.316}, {"member": "bare Si(100), with buckled dimers (p(2×2))", "note": "Its own record lists a doubt, and the adatom is only metastable on the surface. A rearranged structure has an adsorption energy of -7.43 eV in r²SCAN+rVV10.", "r²SCAN+rVV10": -5.857, "rev-vdW-DF2": -6.281, "PBEsol": -6.911, "HSE06+D3(BJ)": -5.561}], "agreement": {"margin": 0.02, "all methods": {"on_each_member's_sign": {"agree": 4, "disagree": 0}, "on_each_pair's_order": {"agree": 5, "disagree": 1}}, "rev-vdW-DF2 against r²SCAN+rVV10": {"on_each_member's_sign": {"agree": 4, "disagree": 0}, "on_each_pair's_order": {"agree": 5, "disagree": 1}, "mean_difference": -0.524, "mean_absolute_difference_as_percent_of_the_mean_size": 11.8, "mean_absolute_difference_in_changes_between_members_as_percent_of_their_mean_size": 9.3}, "PBEsol against r²SCAN+rVV10": {"on_each_member's_sign": {"agree": 4, "disagree": 0}, "on_each_pair's_order": {"agree": 5, "disagree": 0, "too_close_to_tell": 1}, "mean_difference": -1.25, "mean_absolute_difference_as_percent_of_the_mean_size": 27.9, "mean_absolute_difference_in_changes_between_members_as_percent_of_their_mean_size": 16.0}, "HSE06+D3(BJ) against r²SCAN+rVV10": {"on_each_member's_sign": {"agree": 4, "disagree": 0}, "on_each_pair's_order": {"agree": 6, "disagree": 0}, "mean_difference": 0.158, "mean_absolute_difference_as_percent_of_the_mean_size": 3.5, "mean_absolute_difference_in_changes_between_members_as_percent_of_their_mean_size": 10.1}}}]}